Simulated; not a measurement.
{"formula": "Sn3As4", "space_group": "P-43m", "property": "large polarons", "method": {"name": "r²SCAN+rVV10, by Fröhlich's model and Feynman's solution of it, from the band masses, the Born charges and the vibrations at Γ, with the response to a field in r²SCAN", "program": "dft", "known_error": "In our tests on six simple semiconductors and halides, the electrons' coupling lay within 20% of the value that follows from measurements in five (listed by Devreese, arXiv:cond-mat/0004497) and was half of it in CuCl (whose measured phonon we took from memory), and holes, edges of d or f bands and compounds of Pb, Bi or Po weren't tested."}, "notes": ["Spin–orbit coupling is left out. Where an edge is made of the levels of Sn or As, other than s levels, it can change that carrier's mass severalfold, and the other values change with the mass.", "Masses are in electron masses, at the polar phonons' energy from each band edge, and α is the Fröhlich coupling. The model leaves out short-range forces, which can trap a carrier whatever its α.", "Here k is in the reciprocal vectors of the cell that is given."], "caution": "Some of these results are doubtful; see the notes after them.", "structure": {"cell": {"a": 5.777}, "sites": [["Sn", "3c", 0, 0.5, 0.5], ["As", "4e", 0.2141, 0.2141, 0.2141]], "relaxed_in": "r²SCAN+rVV10", "starting_structure": "a calculated one from the Materials Project"}, "values": {"electron_frohlich_coupling": 0.089, "electron_polaron_binding_meV": 2.2, "electron_polaron_mass_m_e": 0.23, "hole_frohlich_coupling": 0.127, "hole_polaron_binding_meV": 3.2, "hole_polaron_mass_m_e": 0.41, "mean_longitudinal_polar_phonon_meV": 25}, "ground_state": {"method": "r²SCAN+rVV10", "program": "dft", "energy_above_hull_meV_per_atom": 14, "magnetic_order": "none"}, "notes_on_the_results": {"notes": ["ε∞ is 15.15 and ε₀ is 17.2, and 1/ε∞ − 1/ε₀, as a mean over directions, is 0.00799. The longitudinal polar modes that screen most lie between 11 and 29 meV.", "Electrons, at Γ: the conductivity mass is 0.23, and α uses ⟨√m⟩² = 0.22, over 3 bands. Summed over the polar modes, α is 0.09, and with a mean phonon of 25 meV the length √(ħ/2mω) is 26.2 Å. The polaron is bound by 2.2 meV, and its mass is 0.23.", "Holes, at a point near k = (0.18, 0.18, 0): the conductivity mass is 0.40, and α uses ⟨√m⟩² = 0.45. Summed over the polar modes, α is 0.13, and with a mean phonon of 25 meV the length √(ħ/2mω) is 18.4 Å. The polaron is bound by 3.2 meV, and its mass is 0.41. With the band's anisotropy, the coupling is taken to add to the polaron's mass as α = 0.15 would in a round band. By direction and band, the masses run from about 0.21 to 1.1 or more, so one mass stands for them only roughly.", "With so narrow a calculated gap, ε∞ and a light band's mass can be far off, and the polarons' values with them.", "The remaining notes are on the crystal's structure and ground state.", "At its size, the gap in r²SCAN+rVV10 is typically 20 to 40% too narrow, by our tests, and can be under half the real one."]}, "run_times": {"this_property": ["r²SCAN+rVV10 finite-difference Γ-point phonons with their ground state (7 atoms, 108 k-points): 14 s on 16 vCPUs (AMD EPYC).", "r²SCAN DFPT permittivity and Born charges with their ground state (7 atoms, 108 k-points, 500-point k-mesh for the density and further k-points of its own for the field's response): 80 s on 4 vCPUs (AMD EPYC).", "r²SCAN+rVV10 single point with band energies, 3 runs (7 atoms, 108 k-points): from 5 s (bands at 1 k-point) to 19 s (bands at 92 k-points) on 4 vCPUs (Intel Xeon), summing to 37 s.", "Together these used 12 vCPU-minutes."]}}